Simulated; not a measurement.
{"formula": "Pd5SbAs", "space_group": "P4/mmm", "property": "orbital make-up of the electronic states", "method": {"name": "r²SCAN, with Löwdin's projections of the states", "program": "our DFT code", "known_error": "In our tests on 61 crystals, our DFT code and VASP agreed within 0.05 eV on a centre and 1 point on a share nine times in ten, but another choice of orbitals often changes a share by 10 to 60% of itself, and typically moves a centre by 0.1 eV, or by 0.3 for an early metal's d and 0.7 for a metal's p."}, "notes": ["Our DFT code projects the states on free atoms' orbitals, made orthogonal by Löwdin's method, and our own script averages over energy, so counts and shares are approximate.", "A shell's centre is the mean energy of the middle 80% of its filled states, over all its element's atoms, and its marks are the means around their 10% and 90% points. Its count includes its share of the bonds, so a formally empty shell has one too.", "Energies are from the Fermi level, and states are counted down to −12 eV, or −17 for Sb 5s, Sb 5p, As 4s and As 4p. A shell may have gaps between its marks, so its centre is a mean and needn't be a level. Weight in a distant band can pull a mark far out, and the centre too.", "Densities of states are of both spins, and are converged to about 5%, except beside narrow peaks and in dips. Those at the Fermi level are averaged over about 0.1 eV, so beside a steep edge they take in its tail.", "The rest of the states lies in shells that aren't named, such as most elements' outer s, or in no orbital, as between the atoms. Most metals' empty p shells aren't projected on, so their neighbours' counts and shares take in part of that weight.", "These states are calculated without spin–orbit coupling, which would split Sb 5p."], "caution": "The crystal's structure or ground state is in some doubt; see the notes after the results.", "values": {"filled_shells": {"Pd 4d": {"electrons_per_atom": 9.3, "centre_eV": -3.28, "lower_mark_eV": -5.4, "upper_mark_eV": -1.6}, "Sb 5s": {"electrons_per_atom": 1.6, "centre_eV": -10.15, "lower_mark_eV": -11.4, "upper_mark_eV": -2.4}, "Sb 5p": {"electrons_per_atom": 3.3, "centre_eV": -4.56, "lower_mark_eV": -6.5, "upper_mark_eV": -0.6}, "As 4s": {"electrons_per_atom": 1.6, "centre_eV": -12.55, "lower_mark_eV": -13.2, "upper_mark_eV": -5.6}, "As 4p": {"electrons_per_atom": 3.5, "centre_eV": -5.13, "lower_mark_eV": -6.7, "upper_mark_eV": -1.4}}, "states_at_the_fermi_level_per_eV_per_atom": 0.67, "mean_states_per_eV_per_atom_in_ranges_from_the_fermi_level": {"−1.5 to 0 eV": 0.5, "−0.3 to 0 eV": 0.52, "0 to 0.3 eV": 0.59, "0 to 1.5 eV": 0.42}, "shares_at_the_fermi_level_percent": {"Pd 4d": 55, "Sb 5p": 17, "As 4p": 13, "Sb 5s": 2, "As 4s": 2, "the rest": 11}, "states_at_the_fermi_level_per_eV_per_atom_of_its_element": {"Pd 4d": 0.51, "Sb 5s": 0.11, "Sb 5p": 0.81, "As 4s": 0.1, "As 4p": 0.6}}, "structure": {"cell": {"a": 4.043, "c": 7.035}, "sites": [["Pd", "1a", 0, 0, 0], ["Pd", "4i", 0, 0.5, 0.2893], ["Sb", "1c", 0.5, 0.5, 0], ["As", "1b", 0, 0, 0.5]], "relaxed_in": "r²SCAN", "starting_structure": "a calculated one from the Alexandria database"}, "ground_state": {"method": "r²SCAN", "program": "our DFT code", "energy_above_hull_meV_per_atom": 13, "magnetic_order": "none"}, "notes_on_the_results": {"notes": ["Within 1.5 eV of the Fermi level the density of states, per eV and atom and averaged over about 0.1 eV, is highest (1.40) at the lower end of that range. Within 1.5 eV of the Fermi level it is lowest (0.14) at −0.75 eV.", "The remaining notes are on the crystal's structure and ground state.", "Learned potentials relaxed some other structures of this formula and put them higher, and DFT didn't calculate them, so one may still be lower."]}, "run_times": {"this_property": ["Our DFT code, r²SCAN single point with density of states (7 atoms, 405 k-points, 2,560-point k-mesh for the density of states): 44 s on 4 vCPUs (AMD EPYC)."]}}